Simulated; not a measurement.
{"defect": "Ga in place of Al", "place": "4.0 Å into the amorphous Al₂SiO₅ from interface 2, the N face, (000-1), of GaN under Al₂SiO₅", "stack": "Al₂SiO₅ on GaN(0001)", "series": ["Ga on the Al site of amorphous Al₂SiO₅ in a stack of Al₂SiO₅ on GaN(0001), by its depth at interface 2, the N face, (000-1), of GaN under Al₂SiO₅"], "model": "The clean cell has 275 atoms and is 11.5 × 11.5 Å in the plane. It repeats 13 Å of GaN and 11 Å of amorphous Al₂SiO₅, with no vacuum. The cell is a periodic stack of 13 Å of GaN(0001), at its own r²SCAN lattice in the plane, and 11 Å of amorphous Al₂SiO₅, of about 2.8 g/cm³. The channel's two faces have 14 Ga–O, 7 N–Al, 5 N–Si, 3 N–H and 1 Ga–H bonds. The film has just enough oxygen to close every shell. The learned potentials NEP89 and PET-MAD melted the film and cooled it over about 110 ps, with restraints that kept the faces' chosen bonds, the layers and a small dipole, and kept it from crystallising. It was chosen from several such quenches for a clean gap and a weak field in the channel, in r²SCAN. r²SCAN made and undid 12 defects in it, to let it settle, and relaxed its atoms and its period. A real interface has many local structures, and this is only one model.", "method": "Plane-wave PAW DFT in our DFT code, with waves that fade out about a cutoff of 510 eV and end at 561, the one k-point (¼, ¼, ¼) and 0.01 eV of Gaussian smearing. The meta-GGA r²SCAN and the screened hybrid HSE06 each relaxed all the atoms, at a fixed lattice. The learned potential PET-MAD, which knows no charge, relaxed 48 starts near this site and proposed 15 forms. Rough neutral single points, and then the relaxed states' orbitals, suggested which charges could be stable with the Fermi level between about -0.9 and 4.8 eV on HSE06's scale below. No charge past ±4 was tried, nor past ±2 in a cell that differs from the clean one only by an O atom or an added H. r²SCAN relaxed the likeliest forms, and some that were built by rule, with the charge +2, +1, 0 or −1. In each charge that it held, it also relaxed any new form among the lowest two that another learned potential found from those forms and 32 or more distortions. That search had two rounds, whose starts and forms are counted together, repeats included. The second had more and other distortions, and handed up to twice as many forms to r²SCAN. HSE06 relaxed the lowest of them and further starts, with the charge 0 or −1. Each charge's lowest state was then solved again, in every functional, with a free spin and a search for lower electronic states. A charge counts only if it stays at the defect. Its periodic images are removed by this study's own solution of Komsa and Pasquarello's model, with a Gaussian charge and a fitted dipole between layers of calculated permittivity, lined up at the far atoms. As a check, HSE06 relaxed each state again in a cell of twice the area, without that search. A layer's band edges are calculated apart, in the same functional on a k-mesh, and lined up by the potential at its inner atoms. They are the bulk material's, and lack a thin layer's confinement, though a monolayer's are those of the lone sheet. A crystal's have r²SCAN's shift from spin–orbit coupling, which nothing else has, and a glass's lie in the tails of its bands. No energy has vibrations or temperature.", "known_errors": "Against 10 measured levels of dangling bonds at Si and SiC under SiO₂, HSE06 was 0.58 eV off on average (28% of the gap). That failed our check, as it did no better between like cases than predicting no change. On Si its +1/0 levels were on average 0.31 eV too low (28%), and its 0/−1 levels 0.13 eV too high (12%). On SiC those of a C adatom over a second-layer C, which may not be the measured centre, were 2.01 eV too high (62%). On the hollow site, which was tried afterwards, its +1/0 level was 0.43 eV too low (13%), and its 0/−1 level 0.92 eV too high (28%). Against 46 measured levels of main-group defects in bulk crystals, placed in the middle of such stacks' channels, HSE06 gave a value for 43, and was 0.13 eV off on average (7% of the gap). That missed our marks, but beat predicting no change between like cases. Against 24 measured levels of transition metals placed likewise, HSE06 was 0.18 eV off on average (13% of the gap). That passed our check. Against 9 measured levels in insulators, which are less surely assigned, HSE06 gave a value for 7, and was 0.54 eV off on average (8% of the insulator's calculated gap), mostly too low. That missed our marks, but beat predicting no change between like cases. Against 36 measured valence offsets at insulators, HSE06 was 0.73 eV off on average (36% of their size), mostly too low. That missed our marks, but beat predicting no change between like cases. HSE06's isotropic hyperfine couplings were a median of 22% from 9 measured ones. That missed our marks, but beat predicting no change between like cases. A 4×4 k-mesh moved r²SCAN's formation energies of seven defects by up to 0.03 eV (about 1%) in a stack on Si that is 12 Å wide, and a Si vacancy's by 0.18 eV (about 5%) in one of 11 Å. The search for forms had one round unless the method says two, and it can miss a lower one, above all in a glass. After one round, a harder search put some charge over 0.1 eV lower in r²SCAN in 18 of 70 random defects, by 0.55 eV on average (19% of those formation energies) and up to 1.3. After two, a third round did so in 8 of 50 others, by 0.47 eV on average (23% of those formation energies) and up to 1.0. A state with fewer than two unpaired electrons had our DFT code's light search for lower electronic states, and its standard one lowered none of 180 such states. In 139 defects, VASP's r²SCAN levels on the same structures differed by 0.02 eV on average (0.8% of the first layer's HSE06 gap).", "notes": ["None of the other charges that were tried gave HSE06 a deep level in that range. This cell can't show a shallow level.", "The defect may have further levels in its own layer's wider gap, since a charge whose orbital lies in the bands of GaN can't be kept on it here."], "conventions": "Edges, levels and orbitals count from each functional's own valence edge of GaN, where that layer comes nearest to the defect. A formation energy has the Fermi level there, and exchanges atoms with α-Ga and fcc Al. A solid element has its r²SCAN structure, a dense k-mesh, and no spin unless it's Cr, Mn, Fe, Co or Ni. A hybrid's energy for a metal is a doubtful zero, as the program often warned there of an unstable state, and its search lowered Co and Ni by 0.1 to 0.3 eV an atom. Atoms keep their numbers in the clean stack. The near atoms' places count from the defect's centre, with z across the layers. Each is at its periodic image nearest that, so a bond may cross the cell's edge. An IAO charge is an atom's charge in our DFT code's intrinsic atomic orbitals.", "the_site_in_the_clean_stack_in_HSE06": {"atoms": [{"atom": "Al208", "bonds_angstrom": ["O 1.735", "O 1.761", "O 1.780", "O 1.790"], "bond_angles_degrees": [97.6, 99.8, 105.1, 108.7, 121.6, 125.2], "iao_charge": 1.37}]}, "band_edges_eV": {"HSE06": {"GaN": {"valence": 0.0, "conduction": 3.21}, "amorphous Al₂SiO₅": {"valence": -0.89, "conduction": 4.83}}, "HISS": {"GaN": {"valence": 0.0, "conduction": 4.06}, "amorphous Al₂SiO₅": {"valence": -1.14, "conduction": 5.62}}, "TASK": {"GaN": {"valence": 0.0, "conduction": 3.11}, "amorphous Al₂SiO₅": {"valence": -0.71, "conduction": 5.81}}, "r²SCAN": {"GaN": {"valence": 0.0, "conduction": 2.36}, "amorphous Al₂SiO₅": {"valence": -0.65, "conduction": 3.97}}, "G₀W₀ from HSE06, in the bulk crystal, on HSE06's scale, with no like correction to the defect's levels": {"known_error": "G₀W₀'s edges aren't shown to be better than the hybrids'. It has no vertex terms or vibrations, its gap of Si is 1.41 eV, or 26% over the 1.12 measured at room temperature, and a start from r²SCAN made seven crystals' gaps 6 to 15% narrower.", "GaN": {"valence": -0.8, "conduction": 3.11}}}, "lowest held charges as the Fermi level rises through the gap of GaN": {"HSE06": ["0"], "HISS": ["0"], "TASK": ["0"], "r²SCAN": ["0"]}, "charge_states": [{"charge": "0", "formation_energy_eV": {"HSE06": 2.9, "HISS": 3.02, "r²SCAN": 3.0}, "in_HSE06": {"net_spin_moment_mu_B": 0, "atoms": [{"atom": "Ga276", "bonds_angstrom": {"O225": 1.813, "O274": 1.832, "O190": 1.851, "O216": 1.86}, "bond_angles_degrees": [96.7, 99.4, 106.9, 108.7, 120.4, 125.5], "iao_charge": 1.18}], "new_bonds_angstrom": {"O190–Ga276": 1.85, "O216–Ga276": 1.86, "O225–Ga276": 1.81, "O274–Ga276": 1.83}, "largest_move_of_a_host_atom_angstrom": {"within 5 Å": 0.16, "beyond": 0.1}, "included_correction_for_periodic_images_eV": 0.0, "near_atoms_angstrom": {"Ga276": [0.0, 0.0, 0.0], "O225": [1.11, -0.19, -1.42], "O274": [0.66, -1.33, 1.08], "O190": [-0.2, 1.54, 1.01], "O216": [-1.59, -0.24, -0.94], "Si209": [-0.23, 2.83, -0.05], "Si199": [1.21, -1.66, -2.02], "O245": [1.17, 2.68, -0.82], "O248": [-0.15, -2.59, -1.76], "O264": [1.13, 0.38, 2.91], "O241": [-1.64, 2.54, -0.89], "Al222": [-1.78, -1.76, -1.94], "Al230": [2.02, -2.38, 0.82], "Si275": [0.69, -1.17, 2.94], "O257": [-0.94, -1.47, 2.84], "Al178": [-2.83, 0.91, -1.66], "Al177": [0.12, 1.79, 2.94]}}, "change of HSE06's formation energy in a cell of twice the area, eV": -0.01, "higher_forms_without_the_electronic_search": {"r²SCAN": [{"eV_higher": 0.6, "net_spin_moment_mu_B": 0, "new_bonds_angstrom": {"Al174–O251": 2.16, "O182–Al261": 2.11, "O190–Ga276": 1.94, "O193–Al261": 1.85, "Si199–O214": 1.74, "Al206–O249": 2.13, "Si215–O225": 1.61, "O216–Ga276": 1.87, "O225–Ga276": 1.87, "O274–Ga276": 1.84}, "broken_bonds_angstrom": {"O171–Al174": 2.67, "Al184–O251": 2.57, "O193–Si215": 2.84, "Si199–O225": 3.17, "O250–Al261": 2.92}}]}}], "charges_tried_and_not_held": {"HSE06": {"−1": "an electron lay in the stack's own empty states, wholly or in part"}, "r²SCAN": {"+2": "a hole lay in the stack's own filled states, wholly or in part", "+1": "the charge or a change of bonds went elsewhere in the stack", "−1": "an electron lay in the stack's own empty states, wholly or in part"}}, "agreement_of_the_functionals": {"formation_energies_of_one_sign": "1 of 1"}, "run_times": ["r²SCAN relaxation in our DFT code (275 atoms): 123 s on 16 vCPUs (AMD EPYC).", "search of the defect's forms with the learned potential PET-MAD, 2 runs (275 atoms): 326 to 414 s each on 16 vCPUs (AMD EPYC).", "r²SCAN single point with a search for lower states in our DFT code (275 atoms): 134 s on 16 vCPUs (AMD EPYC).", "r²SCAN rough single points on the proposed forms in our DFT code, 3 runs (275 atoms): 147 to 167 s each on 16 vCPUs (AMD EPYC 9755, Intel Xeon 6975P-C).", "r²SCAN relaxation in our DFT code, 9 runs (275 atoms): 14 to 70 s each on one H100.", "relaxations with a learned potential, and not DFT, 2 runs (275 atoms): 11 to 14 s each on one shared H100.", "r²SCAN single point with a search for lower states in our DFT code (275 atoms): 13 s on one H100.", "HSE06 relaxation in our DFT code (275 atoms): 426 s on 16 vCPUs (AMD EPYC).", "HSE06 single point with a search for lower states in our DFT code (275 atoms): 43 s on one H200.", "HSE06 relaxation in our DFT code, 3 runs (275 to 550 atoms): 28 to 57 s each on one H100.", "HSE06 single point with a search for lower states in our DFT code (275 atoms): 39 s on one H100.", "HISS single point with a search for lower states in our DFT code, 2 runs (275 atoms): 57 to 75 s each on one H100.", "TASK single point with a search for lower states in our DFT code (275 atoms): 14 s on one H100.", "TASK single point with a search for lower states in our DFT code (275 atoms): 131 s on 16 vCPUs (AMD EPYC).", "HSE06 relaxation in our DFT code (550 atoms): 34 s on one H200."]}